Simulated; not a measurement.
{"formula": "YMoB4", "space_group": "Pbam", "property": "surface energy and band edges", "of": {"face": "(0 1 0)", "termination": "B, with B at 0.09 Å and Y at 0.51 Å beneath it as cut"}, "method": {"name": "r²SCAN on a slab, with HSE06 for the band edges that are marked so", "program": "dft", "known_error": "In our tests on ten faces, ionisation energies were on average 0.4 eV off in HSE06 and 0.8 in r²SCAN, and up to 1.1 and 1.7 too low (MgO), and seven faces' affinities 0.3 and 0.4 eV off on average, and up to 0.9 and 1.2; the surface energy is untested."}, "notes": ["The band edges given are the crystal's own.", "Broken B–B bonds may be left dangling, and a face that rebonds can have a far lower energy and other band edges.", "The surface stress is rough: in our test on one face of a metal, it went from 0.8 to 1.9 N/m with the mesh and the thickness.", "The cut breaks 36.7 Y–B (2.73 to 2.80 Å), 9.2 B–B (1.81 Å) and 9.2 Y–Mo (3.11 Å) bonds per nm², for the two new faces together.", "The slab is bare and stoichiometric. A learned potential (PET-OMat) chose its cut and starting positions, from which r²SCAN relaxed it, with its middle held. A reconstruction may have been missed.", "The remaining notes are on the crystal's structure and ground state.", "In an intermetallic compound, boride, carbide or silicide of a transition metal, the gap in r²SCAN can be too wide as well as too narrow."], "caution": "Some of these results are doubtful; see the notes after them.", "structure": {"cell": {"a": 6.024, "b": 11.638, "c": 3.623}, "sites": [["Y", "4g", 0.1272, 0.1496, 0], ["Mo", "4g", 0.1285, 0.417, 0], ["B", "4h", 0.0241, 0.6933, 0.5], ["B", "4h", 0.1138, 0.5473, 0.5], ["B", "4h", 0.1339, 0.9682, 0.5], ["B", "4h", 0.2141, 0.8142, 0.5]], "relaxed_in": "r²SCAN", "starting_structure": "a measured one from the Crystallography Open Database", "slab": {"atoms": 48, "thickness_A": 23.3, "surface_cell": {"a": 3.62, "b": 6.02, "gamma": 90.0}}}, "values": {"surface_energy_J_per_m2": 2.77, "ionisation_energy_eV": 4.4, "electron_affinity_eV": 4.08, "ionisation_energy_hse06_eV": 4.59, "electron_affinity_hse06_eV": 4.07, "work_function_eV": 4.29, "gap_at_face_eV": 0.0, "tensile_surface_stress_averaged_over_directions_N_per_m": -0.4, "outer_atoms_move_out_from_slab_middle_A": {"B": -0.18}}, "ground_state": {"method": "r²SCAN", "program": "dft", "energy_above_hull_meV_per_atom": 0, "magnetic_order": "none"}, "notes_on_the_results": {"notes": ["The face has states of its own at the Fermi level. Moments or a larger reconstruction could open a gap and lower the energy.", "HSE06 was run on a mesh that is coarse for a slab with no gap, so its band edges are less sure."]}, "run_times": {"this_property": ["The learned potential PET-OMat, first guess at the structure, which DFT may not use (24 atoms): 9 s on 4 vCPUs (Intel Xeon).", "The learned potential PET-OMat, screening and relaxations of candidate slabs, 3 runs (at most 128 atoms): from 40 s (1 face) to 4.8 min (14 faces) on 16 vCPUs (AMD EPYC), summing to 7.7 min.", "r²SCAN relaxation in a fixed cell (120 atoms, 6 k-points, cell with vacuum, 7 steps): 5 s on one H100 GPU.", "r²SCAN relaxation in a fixed cell (120 atoms, 12 k-points, cell with vacuum, 5 steps): 68 s on 16 vCPUs (AMD EPYC).", "r²SCAN relaxation in a fixed cell, 2 runs (24 atoms, cell with vacuum): 61 s (28 k-points, 7 steps) and 1.9 min (60 k-points, 5 steps) on 4 vCPUs (Intel Xeon).", "r²SCAN single point (120 atoms, 30 k-points, cell with vacuum): 1.7 min on 16 vCPUs (AMD EPYC).", "r²SCAN single point, 3 runs (24 atoms): from 68 s (810 k-points) to 2.1 min (870 k-points) on 4 vCPUs (Intel Xeon), summing to 4.9 min.", "r²SCAN relaxation in a fixed cell, 5 runs (cell with vacuum): from 28 s (48 atoms, 14 k-points, 7 steps) to 3.9 min (192 atoms, 12 k-points, 6 steps) on 16 vCPUs (AMD EPYC), summing to 7.8 min.", "r²SCAN single point, 7 runs: from 20 s (48 atoms, 12 k-points, cell with vacuum) to 5.3 min (192 atoms, 30 k-points, cell with vacuum) on 16 vCPUs (AMD EPYC), summing to 10 min.", "r²SCAN single point (24 atoms, 24 k-points, cell with vacuum): 23 s on 4 vCPUs (AMD EPYC).", "HSE06 single point with band energies (24 atoms, 64 k-points, bands at 6 k-points): 32 s on 16 vCPUs (AMD EPYC).", "r²SCAN single point with band energies, 2 runs (24 atoms, bands at 1 k-point): 10 s (64 k-points) and 10 s (72 k-points) on 4 vCPUs (AMD EPYC).", "HSE06 single point, 3 runs (cell with vacuum): from 67 s (24 atoms, 24 k-points) to 11 min (120 atoms, 6 k-points) on 16 vCPUs (AMD EPYC), summing to 15 min.", "Together these used 12 vCPU-hours and 5 s of an H100.", "These runs were for 3 cuts of its faces together."]}}